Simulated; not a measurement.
{"formula": "Sr2ZrTaO6", "space_group": "C2/m", "property": "surface energy and work function", "of": {"face": "(2 0 -1)", "termination": "half a plane of Zr, with 2 O at 1.05 Å beneath it as cut"}, "method": {"name": "r²SCAN on a slab", "program": "dft", "known_error": "In our r²SCAN tests, work functions were 0.2 eV too low on average and up to 0.7 (37 faces of 16 crystals), and five elements' mean surface energies within 21% of measurement; compounds' are untested."}, "notes": ["The surface stress is rough: in our test on one face of a metal, it went from 0.8 to 1.9 N/m with the mesh and the thickness.", "The cut leaves half of one plane on each side, and a face that ends in a whole plane can have very different values.", "The slab is bare and stoichiometric. A learned potential (PET-OMat) chose its cut and starting positions, from which r²SCAN relaxed it, with its middle held. A reconstruction may have been missed, and no other thickness was tried.", "The values leave out spin–orbit coupling."], "caution": "Some of these results are doubtful; see the notes after them.", "structure": {"cell": {"a": 9.946, "b": 5.759, "c": 5.79, "beta": 125.45}, "sites": [["Sr", "4i", 0.2494, 0, 0.7438], ["Zr", "2a", 0, 0, 0], ["Ta", "2d", 0, 0.5, 0.5], ["O", "4i", 0.2561, 0, 0.1942], ["O", "8j", 0.0329, 0.2551, 0.2891]], "relaxed_in": "r²SCAN", "starting_structure": "a calculated one from the Alexandria database", "slab": {"atoms": 60, "thickness_A": 14.1, "surface_cell": {"a": 5.76, "b": 9.97, "gamma": 90.0}}}, "values": {"surface_energy_J_per_m2": 1.43, "work_function_eV": 2.49, "tensile_surface_stress_averaged_over_directions_N_per_m": 0.5, "outer_atoms_move_out_from_slab_middle_A": {"Zr": -0.58}}, "ground_state": {"method": "r²SCAN", "program": "dft", "energy_above_hull_meV_per_atom": 47, "magnetic_order": "none"}, "notes_on_the_results": {"notes": ["Those differ slightly, which adds to the error of any difference between the runs, and can by itself fail a check.", "Relaxing moves O atoms by up to 1.2 Å, so the values are of a face that has rearranged, and may no longer end as it was cut.", "The cut breaks 13.9 Sr–O (2.68 Å) and 10.4 Zr–O (2.10 to 2.11 Å) bonds per nm², for the two new faces together.", "The remaining notes are on the crystal's structure and ground state.", "The crystal's relaxation began in space group P-1 with 10 atoms in the primitive cell, and ended within 0.03 Å of the higher symmetry of space group C2/m."]}, "run_times": {"this_property": ["The learned potential PET-OMat, first guess at the structure, which DFT may not use (10 atoms): 8 s on 4 vCPUs (AMD EPYC).", "The learned potential PET-OMat, screening and relaxations of candidate slabs, 3 runs (at most 112 atoms): from 1.8 min (1 face) to 6.1 min (12 faces) on 16 vCPUs, summing to 10 min.", "r²SCAN relaxation in a fixed cell (30 atoms, 49 k-points, cell with vacuum, 7 steps): 5.1 min on 16 vCPUs (AMD EPYC).", "r²SCAN single point (30 atoms, 100 k-points, cell with vacuum): 2.2 min on 16 vCPUs (Intel Xeon).", "r²SCAN single point, 7 runs: from 28 s (10 atoms, 1,600 k-points) to 97 s (60 atoms, 60 k-points, cell with vacuum) on 16 vCPUs, summing to 7.6 min.", "r²SCAN relaxation in a fixed cell, 3 runs (60 atoms, 28 k-points, cell with vacuum): from 77 s (8 steps) to 2.7 min (11 steps) on 16 vCPUs (AMD EPYC), summing to 6.2 min.", "Together these used 8.4 vCPU-hours.", "These runs were for 4 cuts of its faces together."]}}